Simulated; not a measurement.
{"material": "amorphous Al₃₈In₃₆Sn₂₆ oxide", "family": "amorphous oxide semiconductors", "design": {"base": "In", "second": "Al", "second_percent": 38, "third": "Sn", "third_percent": 26, "fourth": null, "fourth_percent": 0}, "nominal_atomic_percent": {"Al": 14.45, "In": 13.69, "O": 61.98, "Sn": 9.89}, "method": "One cell of this glass, which learned potentials quenched from the melt and DFT then relaxed. One cell's values scatter about the glass's. Springs kept the hot anions from pairing. So fast a quench leaves more disorder than a real glass has, and the composition may really crystallise or unmix. VASP then calculated the cells in r²SCAN+rVV10 at one k-point, without spin. A cell counts as relaxed if no force is over 0.15 eV/Å. A learned potential proposes how the ions follow a strain or a field, and directions in which it slides are pinned. That can leave one cell's modulus a fifth too high. The moduli are Voigt's averages, an upper bound. Neighbours are counted within 1.32 times the cation's usual distance to its three nearest anions, and their means are over the cations. The mean bond length averages each kind of bond's median. The formation energy is from the elements' crystals and molecules, whose runs had their own cutoff and k-meshes, with no correction. The electrons' responses are plain r²SCAN's. The spectrum is of independent electrons on a finer mesh, with the empty bands raised by HSE06's shift. Tauc's line is fitted where α is 30,000 to 200,000 per cm, and no gap is given where it ends well below the cells' lowest transitions. The index is at 633 nm, from ε∞ in a finite field, with that spectrum's dispersion.", "check_against_measurements": {"summary": "Against measurements on dense films and bulk glasses of oxides and oxynitrides, this method's mean error, and its root-mean-square error in a change, were: density 1% low and 5% (45 cases); Young's modulus 18% low and 21% (29 cases); index 1% high and 3% (34 cases); dielectric constant κ 3% low and 37% (76 cases); Tauc gap 13% low and 23% (31 cases, and 1 with no value). Over amorphous materials of all sorts, they were 1% high and 2% for 50 bond lengths, and 1% high and 13% for 53 coordination numbers. No formation energy or thermal conductivity was compared.", "properties": {"density": {"bar": "met", "least_change_taken_as_resolved": "12%"}, "Young's modulus": {"bar": "missed, with an error in a change of 21% (23% among films), against a bar of 11% and 64% for predicting no change", "least_change_taken_as_resolved": "26%"}, "refractive index": {"bar": "missed, with an error in a change of 4.1% among films, against a bar of 3.5% and 19% for predicting no change", "least_change_taken_as_resolved": "7%"}, "dielectric constant κ": {"bar": "missed, with an error in a change of 37% (45% among films), against a bar of 15% and 90% for predicting no change", "least_change_taken_as_resolved": "57%"}, "mean bond length": {"bar": "missed, with an error in a change of 2.7% among films, against a bar of 2% and 22% for predicting no change", "least_change_taken_as_resolved": "4%"}, "mean coordination number": {"bar": "missed, with an error in a change of 13% (15% among films), against a bar of 10% and 69% for predicting no change", "least_change_taken_as_resolved": "17%"}}}, "atoms_in_the_cell": {"Al": 15, "In": 13, "O": 62, "Sn": 10}, "density_g_per_cm3": 5.554, "youngs_modulus_gpa": 133.421, "mean_coordination": 5.211, "mean_bond_length_angstrom": 2.003, "formation_energy_ev_per_atom": -2.296, "static_dielectric_constant": 12.561, "refractive_index": 1.944, "bulk_modulus_gpa": 124.97, "shear_modulus_gpa": 50.459, "electronic_dielectric_constant": 3.636, "hse06_gap_between_levels_at_gamma_ev": 2.913, "failures": [], "structure_from_the_learned_potential": {"cubic_cell_side_angstrom": 10.693, "positions_angstrom": {"Al": [[3.529, 3.041, 6.583], [5.538, 1.946, 3.593], [0.533, 0.548, 2.847], [10.383, 10.487, 10.524], [3.39, 10.647, 7.546], [7.445, 3.825, 10.36], [3.631, 7.884, 6.613], [9.409, 5.719, 0.542], [8.978, 8.928, 4.186], [1.744, 1.111, 5.251], [8.242, 9.98, 6.616], [5.772, 6.611, 10.334], [0.579, 10.291, 7.917], [4.381, 5.592, 8.261], [0.99, 3.843, 8.618]], "In": [[1.579, 5.233, 5.703], [5.556, 4.984, 5.044], [3.764, 6.585, 2.973], [0.164, 7.238, 8.077], [2.552, 3.473, 3.215], [0.502, 8.214, 1.579], [2.045, 1.456, 0.182], [5.626, 9.485, 4.857], [8.903, 4.222, 6.729], [6.814, 7.493, 2.32], [9.757, 5.445, 3.503], [6.208, 1.812, 6.848], [3.5, 9.94, 2.595]], "O": [[3.874, 4.97, 9.82], [8.623, 6.393, 2.021], [0.33, 6.01, 1.248], [3.959, 2.112, 10.339], [10.22, 3.1, 8.06], [9.562, 1.171, 2.486], [1.995, 10.392, 4.134], [10.048, 7.386, 4.324], [3.446, 10.289, 0.581], [3.478, 5.098, 4.478], [3.877, 9.554, 6.217], [2.26, 7.256, 5.704], [4.901, 8.414, 3.168], [7.331, 5.48, 6.135], [4.598, 10.092, 8.915], [2.061, 3.812, 7.206], [10.519, 9.491, 3.293], [4.17, 1.608, 7.385], [0.28, 1.572, 4.458], [0.691, 0.777, 9.416], [1.814, 1.777, 2.24], [5.619, 2.868, 5.106], [1.091, 5.612, 8.939], [6.346, 10.407, 0.821], [8.954, 3.841, 4.523], [4.589, 4.446, 6.973], [2.862, 2.437, 5.054], [7.681, 3.554, 8.627], [10.392, 9.079, 9.254], [7.221, 1.545, 3.242], [2.225, 9.484, 8.429], [8.972, 4.092, 0.366], [8.24, 2.2, 6.387], [6.391, 2.529, 0.275], [7.668, 9.266, 3.019], [6.249, 5.048, 0.298], [5.994, 6.373, 8.592], [4.591, 2.954, 2.501], [8.977, 10.506, 5.059], [4.785, 0.389, 3.748], [0.956, 4.72, 3.824], [2.147, 7.998, 2.959], [9.272, 9.273, 0.818], [7.78, 8.389, 5.537], [3.514, 7.142, 8.19], [10.408, 5.725, 6.631], [6.979, 7.723, 0.214], [4.411, 7.42, 0.359], [1.807, 7.629, 10.661], [6.593, 10.562, 6.271], [0.262, 8.883, 6.635], [9.282, 6.62, 9.674], [1.741, 0.593, 6.887], [5.189, 7.284, 5.941], [5.785, 5.881, 3.142], [8.935, 0.866, 10.492], [9.465, 0.159, 7.655], [1.524, 3.515, 10.281], [0.848, 10.386, 1.18], [3.161, 4.958, 1.609], [6.882, 1.005, 8.67], [7.802, 8.671, 8.021]], "Sn": [[3.35, 8.72, 9.921], [8.812, 1.778, 8.649], [7.979, 0.266, 1.729], [8.497, 8.423, 9.874], [8.949, 1.793, 4.438], [1.052, 8.559, 4.732], [5.494, 0.792, 10.113], [4.709, 3.73, 0.655], [6.919, 7.205, 6.948], [1.982, 5.54, 0.043]]}}, "structure_relaxed_by_dft": {"cubic_cell_side_angstrom": 10.682, "positions_angstrom": {"Al": [[3.506, 3.031, 6.611], [5.535, 1.942, 3.577], [0.533, 0.553, 2.847], [10.38, 10.478, 10.515], [3.385, 10.621, 7.533], [7.444, 3.81, 10.368], [3.632, 7.863, 6.588], [9.4, 5.716, 0.542], [8.963, 8.924, 4.173], [1.74, 1.114, 5.246], [8.239, 9.967, 6.609], [5.768, 6.598, 10.31], [0.574, 10.281, 7.915], [4.37, 5.573, 8.243], [0.981, 3.841, 8.634]], "In": [[1.574, 5.23, 5.702], [5.555, 4.962, 5.027], [3.758, 6.584, 2.983], [0.165, 7.232, 8.075], [2.549, 3.474, 3.221], [0.488, 8.203, 1.59], [2.046, 1.46, 0.189], [5.632, 9.48, 4.835], [8.901, 4.214, 6.713], [6.791, 7.493, 2.299], [9.745, 5.442, 3.489], [6.197, 1.811, 6.836], [3.479, 9.938, 2.59]], "O": [[3.877, 4.969, 9.813], [8.609, 6.401, 2.011], [0.329, 6.002, 1.26], [3.956, 2.118, 10.314], [10.212, 3.1, 8.05], [9.559, 1.179, 2.475], [1.989, 10.39, 4.132], [10.041, 7.384, 4.297], [3.456, 10.294, 0.575], [3.473, 5.097, 4.485], [3.872, 9.535, 6.198], [2.256, 7.252, 5.677], [4.89, 8.412, 3.157], [7.332, 5.462, 6.123], [4.599, 10.062, 8.9], [2.058, 3.824, 7.23], [10.505, 9.495, 3.291], [4.16, 1.591, 7.387], [0.274, 1.573, 4.459], [0.694, 0.783, 9.405], [1.828, 1.767, 2.251], [5.64, 2.857, 5.085], [1.075, 5.61, 8.954], [6.35, 10.374, 0.795], [8.937, 3.838, 4.505], [4.601, 4.408, 6.975], [2.854, 2.444, 5.07], [7.671, 3.554, 8.631], [10.385, 9.076, 9.251], [7.214, 1.533, 3.228], [2.218, 9.472, 8.428], [8.975, 4.082, 0.38], [8.235, 2.196, 6.381], [6.387, 2.514, 0.292], [7.648, 9.264, 3.01], [6.25, 5.042, 0.295], [5.977, 6.373, 8.568], [4.58, 2.95, 2.493], [8.962, 10.499, 5.052], [4.773, 0.391, 3.737], [0.943, 4.697, 3.829], [2.145, 7.998, 2.954], [9.265, 9.271, 0.827], [7.783, 8.373, 5.525], [3.493, 7.115, 8.16], [10.395, 5.726, 6.632], [6.968, 7.718, 0.197], [4.408, 7.405, 0.354], [1.807, 7.63, 10.666], [6.583, 10.547, 6.267], [0.253, 8.869, 6.634], [9.27, 6.628, 9.671], [1.737, 0.584, 6.879], [5.191, 7.258, 5.925], [5.784, 5.872, 3.134], [8.929, 0.865, 10.479], [9.456, 0.156, 7.649], [1.523, 3.514, 10.294], [0.857, 10.379, 1.182], [3.16, 4.963, 1.62], [6.875, 0.998, 8.658], [7.808, 8.655, 8.003]], "Sn": [[3.347, 8.713, 9.919], [8.804, 1.778, 8.638], [7.971, 0.271, 1.716], [8.483, 8.439, 9.864], [8.934, 1.796, 4.428], [1.047, 8.564, 4.73], [5.484, 0.785, 10.094], [4.702, 3.73, 0.652], [6.924, 7.188, 6.93], [1.984, 5.546, 0.059]]}}, "run_times": ["melt and quench on the learned potential PET-MAD-S 1.6 (with VASP's single points, to correct its pressure), 6 runs (97 to 100 atoms): 2,379 to 4,351 s each on 16 vCPUs (AMD EPYC, Intel Xeon).", "r²SCAN+rVV10 relaxation in VASP, 6 runs (97 to 100 atoms): 355 to 709 s each on 16 vCPUs (AMD EPYC, Intel Xeon).", "r²SCAN response to a field in VASP, 4 runs (100 atoms): 1,707 to 3,138 s each on 16 vCPUs (AMD EPYC).", "r²SCAN+rVV10 force constants in VASP, 4 runs (100 atoms): 747 to 1,174 s each on 16 vCPUs (AMD EPYC).", "r²SCAN+rVV10 elastic constants in VASP, 6 runs (97 to 100 atoms): 931 to 1,755 s each on 16 vCPUs (AMD EPYC, Intel Xeon).", "HSE06 levels in VASP, 4 runs (100 atoms): 103 to 471 s each on 16 vCPUs (AMD EPYC, Intel Xeon).", "r²SCAN optical spectrum in VASP, 4 runs (100 atoms): 827 to 2,564 s each on 16 vCPUs (AMD EPYC, Intel Xeon)."]}